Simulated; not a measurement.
{"formula": "NaTlZrCl6", "space_group": "P-31c", "property": "electric field gradients and quadrupole couplings", "method": {"name": "r²SCAN+rVV10", "program": "dft", "known_error": "In our tests on 74 crystals, 83 quadrupole couplings of various elements lay typically 10% from the measured ones, and within 25% four times in five, though small ones can be far off."}, "notes": ["The gradients are for atoms at rest. Vzz is the tensor's principal value of largest size. A coupling is the size of eQVzz/h, for the isotope's tabulated quadrupole moment Q (Stone, IAEA, INDC(NDS)-0833, 2021).", "Spin–orbit coupling is left out, which can move the gradients at and beside Tl. In our tests it moved some heavy elements' by next to nothing, and Bi's in Bi₂Se₃ by over half.", "We haven't compared a gradient at Tl with measurement, so the known error doesn't cover it.", "The remaining notes are on the crystal's structure and ground state.", "The gap of a halide in r²SCAN+rVV10 is typically 25 to 35% too narrow, by our tests."], "structure": {"cell": {"a": 6.933, "c": 12.784}, "sites": [["Na", "2c", "1/3", "2/3", 0.25], ["Tl", "2b", 0, 0, 0], ["Zr", "2d", "2/3", "1/3", 0.25], ["Cl", "12i", 0.0304, 0.3904, 0.637]], "relaxed_in": "r²SCAN+rVV10", "starting_structure": "a calculated one from the Alexandria database"}, "values": {"sites": {"Na": {"Vzz_1e21_V_per_m2": 0.18, "asymmetry": 0.0, "isotope": "23Na", "quadrupole_coupling_size_MHz": 0.452, "highest_NQR_line_MHz": 0.226}, "Tl": {"Vzz_1e21_V_per_m2": 0.37, "asymmetry": 0.0}, "Zr": {"Vzz_1e21_V_per_m2": -0.6, "asymmetry": 0.0, "isotope": "91Zr", "quadrupole_coupling_size_MHz": 2.57, "highest_NQR_line_MHz": 0.77}, "Cl": {"Vzz_1e21_V_per_m2": 6.06, "asymmetry": 0.29, "Vzz_axis": "towards a neighbouring Zr", "isotope": "35Cl", "quadrupole_coupling_size_MHz": 12.0, "highest_NQR_line_MHz": 6.06}}}, "ground_state": {"method": "r²SCAN+rVV10", "program": "dft", "energy_above_hull_meV_per_atom": 32, "magnetic_order": "none"}, "notes_on_the_results": {"notes": ["By Löwdin's projections, Cl's p orbital along the axis of Vzz holds 1.74 electrons, and the two across it 1.87 each on average. These counts move charge from anions to cations, so they compare only between sites with like neighbours, and to about 0.03 electron. In our tests an imbalance of under 0.2 electron followed the gradient poorly."]}, "run_times": {"this_property": ["r²SCAN+rVV10 single point with electric field gradients (18 atoms, 75 k-points): 28 s on 4 vCPUs (Intel Xeon).", "r²SCAN+rVV10 single point (18 atoms, 75 k-points): 58 s on 4 vCPUs (Intel Xeon).", "Together these used 5.7 vCPU-minutes."]}}